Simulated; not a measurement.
{"film": "amorphous SiOₓ with x = 1.75", "gas": "O₂", "method": "Plane-wave PAW DFT in VASP 6.6.1, at Γ, in fixed periodic cells with one neutral molecule or atom of the gas. The learned potential PET-MAD-S 1.6, with D3, proposed the sites and paths, and chose the optimiser's steps. It knows no spin, so it was shown N₂ in place of O₂. The search can therefore miss places where O₂ takes an electron from the film or reacts with it. Any structure here was then relaxed on r²SCAN+rVV10's own forces, with a cutoff of 400 eV and VASP's standard PAW datasets for most non-metals. Those settings also gave the vibrations, and leave multiple bonds such as N₂'s about 1% too long. Energies are single points at those structures, with more accurate datasets and a cutoff of 600 eV, in r²SCAN+rVV10, rev-vdW-DF2, PBE0-D3(BJ) and r²SCAN. The last lacks long-range dispersion, and any of them may prefer another site or path than the first's. O₂ is held in its triplet. Energies have no zero-point or thermal term, unless they say so.", "cells": "The film is modelled by 5 periodic cells, with no surface, which were chosen from 12 for a low energy and a wide gap. Each was built from chosen groups, with no dangling bond, by Wooten, Winer and Weaire's bond switching on our own rough springs, at a chosen 2.2 g/cm³, so its chemistry is assumed, and a deposited film has more defects. The learned potential PET-MAD-S 1.6 then relaxed each, with or without a brief anneal, and kept whichever of 30 or more local disturbances lowered it, and r²SCAN+rVV10 relaxed it to zero stress. This case tried 5 of them, with their atoms relaxed again in VASP.", "check_against_measurements": "This case has no verdict of its own. r²SCAN+rVV10's medians, with zero-point energy, were compared with measurements by marks that were set beforehand. For He, Ne, H₂, O₂, Ar and N₂ in plain, melt-quenched amorphous SiO₂ they're 0.07 eV from silica glass's heats of solution on average, and five bind too strongly. That passes the mark of 0.1 eV, but is 64% of their mean size, so it shows little more than that they're small. SiO₂ of ordinary density that was built by bond switching does the same.", "known_errors": "These are in r²SCAN+rVV10, with percentages of the values' mean size. A case's cells scatter by 0.12 eV (33%) on average, as a standard deviation, so a median of five is itself rough. In cells of 22 films, nearly all of light elements, eight k-points, relaxing at the final settings, or single points in a second code (our DFT code) each moved the value by at most 0.006 eV (under 2%) on average, as did eight copies of the cell with one molecule, in the learned potential. A harder search from another seed found a site more than 0.05 eV lower in 1 of 30 cells, by 0.38 eV (57% of that one).", "film_alone": {"atoms_in_a_cell": {"Si": 40, "O": 70}, "density_g_per_cm3": 2.25, "median_gap_at_Γ_eV": {"r²SCAN+rVV10": 4.66, "rev-vdW-DF2": 4.25, "PBE0-D3(BJ)": 6.37, "r²SCAN": 4.71}}, "definitions": "A cell's energy of solution is that of moving one molecule or atom from the vacuum to the lowest site found in that cell, and is negative where it binds. The gas has to stay whole, with no new covalent bond, though it may bind to a metal's ion, and H₂O, NH₃, HF and H₂ to any cation. The potential relaxed it from dozens of starts in each cell, and r²SCAN+rVV10 from the lowest few of those. A real film also has rare sites that cells so small lack, which could hold the first of a gas more tightly. The gas's vibrations are harmonic, with the film held. One whose force constant is negative or under 0.05 eV/Å² is listed as soft, and is raised to that wherever it's used. The film's strain energy is that of its atoms as they stand, with the gas taken away, minus the relaxed film's. Two of the film's atoms count as bonded up to 0.33 Å beyond their covalent radii's sum, but not a metal to a metal, Si or Ge, nor two cations that only share an edge. A bond is listed as broken or made only if their distance also changes by more than 0.5 Å.", "cells_with_a_value": 5, "free_gas_in_r²SCAN+rVV10": {"bonds_Å": [1.224], "wavenumbers_per_cm": [1640]}, "median_energy_of_solution_eV": {"r²SCAN+rVV10": -0.3, "rev-vdW-DF2": -0.27, "PBE0-D3(BJ)": -0.24, "r²SCAN": -0.11}, "methods_with_dispersion_agree": {"on_the_sign": true, "spread_eV": 0.06, "as_a_percent_of_r²SCAN+rVV10's": 20}, "r²SCAN+rVV10's_median_with_the_gas's_zero-point_energy_eV": -0.29, "by_cell": {"cell 1": {"energy_above_the_free_gas_eV": {"r²SCAN+rVV10": -0.35, "rev-vdW-DF2": -0.29, "PBE0-D3(BJ)": -0.25, "r²SCAN": -0.13}, "r²SCAN+rVV10": {"zero-point_energy_above_the_free_gas's_eV": 0.02, "gas's_wavenumbers_per_cm": [40, 50, 60, 80, 100, 1630], "gas's_bonds_Å": [1.225], "nearest_contacts_Å": "O···O 3.10, O···O 3.17, O···O 3.21, O···O 3.21, O···O 3.30, O···O 3.31", "gas's_Bader_charge": -0.01, "gas's_share_of_its_free_spin": 0.99, "from_its_centre_to_the_untouched_film's_nearest_atom_Å": 3.19, "film's_largest_move_Å": "O 0.02", "film's_strain_energy_eV": 0.0, "film's_bonds_changed": "none", "gas's_atoms_from_its_centre_Å": "O -0.33 0.52 0.04; O 0.33 -0.52 -0.04", "film's_atoms_within_4_Å_of_that_centre": "O -2.51 -1.94 0.41; O 2.58 1.74 -0.94; O -2.66 -0.84 -1.88; O 1.38 0.32 3.07; O 3.43 -0.11 0.71; O -0.56 -3.03 1.67; O 0.00 3.51 0.78; Si -1.58 -3.26 0.43; O 0.74 2.06 -2.93; O -0.74 -3.53 -0.92; O -1.69 -1.07 3.15; O -1.77 1.44 -2.97; Si -3.56 -1.29 -0.60; Si 3.74 0.63 -0.68; Si -0.59 -2.27 3.11; O 1.85 -3.36 -0.88; Si 1.97 2.71 -2.10; Si -0.26 3.19 2.37"}}, "cell 2": {"energy_above_the_free_gas_eV": {"r²SCAN+rVV10": -0.31, "rev-vdW-DF2": -0.27, "PBE0-D3(BJ)": -0.25, "r²SCAN": -0.12}, "r²SCAN+rVV10": {"zero-point_energy_above_the_free_gas's_eV": 0.01, "gas's_wavenumbers_per_cm": ["soft", 30, 50, 60, 70, 1640], "gas's_bonds_Å": [1.225], "nearest_contacts_Å": "O···O 3.17, O···O 3.26, O···O 3.27, O···O 3.37, O···O 3.42, O···O 3.43", "gas's_Bader_charge": -0.01, "gas's_share_of_its_free_spin": 0.99, "from_its_centre_to_the_untouched_film's_nearest_atom_Å": 3.24, "film's_largest_move_Å": "O 0.03", "film's_strain_energy_eV": 0.0, "film's_bonds_changed": "none", "gas's_atoms_from_its_centre_Å": "O -0.29 -0.47 -0.26; O 0.29 0.47 0.26", "film's_atoms_within_4_Å_of_that_centre": "O -2.73 1.71 0.32; O -0.61 2.10 -2.62; O 3.14 -0.33 -1.45; O -0.03 -1.26 3.29; O -2.82 0.77 -2.11; O -2.48 -0.57 2.58; O 0.82 1.99 2.99; O 2.04 1.81 -2.48; O 2.92 0.57 2.20; Si -1.30 -0.32 3.67; O 3.16 -2.29 0.49; Si -3.74 1.11 -0.82"}}, "cell 3": {"energy_above_the_free_gas_eV": {"r²SCAN+rVV10": -0.3, "rev-vdW-DF2": -0.25, "PBE0-D3(BJ)": -0.22, "r²SCAN": -0.1}, "r²SCAN+rVV10": {"zero-point_energy_above_the_free_gas's_eV": 0.02, "gas's_wavenumbers_per_cm": [40, 50, 60, 80, 100, 1630], "gas's_bonds_Å": [1.225], "nearest_contacts_Å": "O···O 3.08, O···O 3.18, O···O 3.21, O···O 3.22, O···O 3.25, O···O 3.26", "gas's_Bader_charge": -0.02, "gas's_share_of_its_free_spin": 0.99, "from_its_centre_to_the_untouched_film's_nearest_atom_Å": 3.11, "film's_largest_move_Å": "O 0.05", "film's_strain_energy_eV": 0.0, "film's_bonds_changed": "none", "gas's_atoms_from_its_centre_Å": "O 0.40 0.42 0.20; O -0.40 -0.42 -0.20", "film's_atoms_within_4_Å_of_that_centre": "O -2.43 1.90 0.59; O 1.69 -1.85 -1.94; O 1.28 -2.28 1.87; O -0.27 1.15 -3.01; O -1.02 -1.37 2.85; O -3.03 -0.55 1.63; O -1.40 3.03 -1.48; Si -3.01 1.07 1.85; Si 0.46 -1.86 3.23; O 2.48 0.42 2.94; O 2.93 2.25 1.17; O 3.03 1.95 -1.41; O -0.84 -2.30 -3.01; Si -0.47 2.75 -2.74; Si 0.76 -2.14 -3.25"}}, "cell 4": {"energy_above_the_free_gas_eV": {"r²SCAN+rVV10": -0.3, "rev-vdW-DF2": -0.24, "PBE0-D3(BJ)": -0.2, "r²SCAN": -0.09}, "r²SCAN+rVV10": {"zero-point_energy_above_the_free_gas's_eV": 0.02, "gas's_wavenumbers_per_cm": [30, 70, 80, 90, 110, 1630], "gas's_bonds_Å": [1.225], "nearest_contacts_Å": "O···O 3.02, O···O 3.07, O···O 3.10, O···O 3.19, O···O 3.25, O···O 3.27", "gas's_Bader_charge": -0.01, "gas's_share_of_its_free_spin": 0.99, "from_its_centre_to_the_untouched_film's_nearest_atom_Å": 2.97, "film's_largest_move_Å": "O 0.03", "film's_strain_energy_eV": 0.0, "film's_bonds_changed": "none", "gas's_atoms_from_its_centre_Å": "O 0.14 0.23 0.55; O -0.14 -0.23 -0.55", "film's_atoms_within_4_Å_of_that_centre": "O -2.69 -0.60 1.17; O 0.40 2.68 -1.39; O 2.20 -2.09 0.23; O 2.71 1.51 -0.84; O -2.97 1.70 -0.13; Si -3.12 0.96 1.31; Si 1.87 2.26 -2.01; Si 1.29 -3.31 -0.31; O -2.13 1.67 2.37; O 0.01 -3.54 0.64; Si 3.33 -1.17 0.94; O 0.88 -3.04 -1.86; O 2.85 -0.80 2.45; O -2.49 1.28 -2.67; O 1.63 1.39 -3.35"}}, "cell 5": {"energy_above_the_free_gas_eV": {"r²SCAN+rVV10": -0.3, "rev-vdW-DF2": -0.29, "PBE0-D3(BJ)": -0.24, "r²SCAN": -0.11}, "r²SCAN+rVV10": {"zero-point_energy_above_the_free_gas's_eV": 0.02, "gas's_wavenumbers_per_cm": ["soft", 30, 50, 70, 80, 1630], "gas's_bonds_Å": [1.225], "nearest_contacts_Å": "O···O 3.21, O···O 3.22, O···O 3.26, O···O 3.27, O···O 3.27, O···Si 3.28", "gas's_Bader_charge": -0.01, "gas's_share_of_its_free_spin": 0.99, "from_its_centre_to_the_untouched_film's_nearest_atom_Å": 3.26, "film's_largest_move_Å": "O 0.02", "film's_strain_energy_eV": 0.0, "film's_bonds_changed": "none", "gas's_atoms_from_its_centre_Å": "O -0.33 0.11 -0.50; O 0.33 -0.11 0.50", "film's_atoms_within_4_Å_of_that_centre": "O 0.61 3.07 0.89; O -1.95 -2.16 1.64; O 2.30 2.42 -1.00; O 2.07 -2.85 0.14; O 3.43 -0.83 -0.24; Si -0.54 -2.81 2.16; O 0.11 -1.78 3.25; Si 0.70 -3.67 0.36; Si 2.16 3.10 0.46; O 1.30 -1.27 -3.36; O -0.27 -3.73 -0.95; O -3.90 0.08 -0.48"}}}, "run_times": ["r²SCAN+rVV10 relaxation and vibrations of the free gas, in VASP (2 atoms): 442 s on 16 vCPUs (AMD EPYC).", "single points in r²SCAN+rVV10, then rev-vdW-DF2, then r²SCAN, then PBE0-D3(BJ), in VASP, 16 runs (2 to 112 atoms): 340 to 3,372 s each on 16 vCPUs (AMD EPYC, Intel Xeon).", "r²SCAN+rVV10 relaxation of the film alone, in VASP, 8 runs (110 atoms): 211 to 633 s each on 16 vCPUs (AMD EPYC, Intel Xeon).", "the search for sites and paths with the learned potential PET-MAD-S 1.6, 5 runs (112 atoms): 2,135 to 5,574 s each on 16 vCPUs (AMD EPYC).", "r²SCAN+rVV10 relaxation of the gas at a site, in VASP, 19 runs (112 atoms): 402 to 1,596 s each on 16 vCPUs (AMD EPYC, Intel Xeon).", "r²SCAN+rVV10 search for the saddle at a top, in VASP, 15 runs (112 atoms): 703 to 1,487 s each on 16 vCPUs (AMD EPYC, Intel Xeon).", "r²SCAN+rVV10 relaxations from both sides of the highest top, in VASP, 5 runs (112 atoms): 2,983 to 4,775 s each on 16 vCPUs (AMD EPYC, Intel Xeon).", "single points in r²SCAN+rVV10, in VASP, 10 runs (110 atoms): 213 to 459 s each on 16 vCPUs (AMD EPYC, Intel Xeon).", "r²SCAN+rVV10 vibrations of the gas in the held film, in VASP, 10 runs (112 atoms): 1,173 to 2,040 s each on 16 vCPUs (AMD EPYC, Intel Xeon)."]}